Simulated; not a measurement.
{"formula": "PrSeF", "space_group": "P4/nmm", "property": "Bader charges", "method": {"name": "r²SCAN, with Bader's analysis of the density", "program": "our DFT code", "known_error": "In our tests on ten compounds of lanthanides with 4f in the core, our DFT code's charge on the lanthanide was 0.03 to 0.08 e higher than VASP's, and no other element's differed by more."}, "notes": ["A Bader charge is not an oxidation state: in a salt it's usually smaller, and in an alloy it also counts how the atoms share the space.", "Our own script averages the atoms' charges, and gives any maximum of the density on a bond between two like atoms of a non-metal or metalloid to those atoms.", "The remaining notes are on the crystal's structure and ground state.", "Pr is calculated as trivalent, with its 4f electrons held in the core, so their moment and levels are left out. Its PAW file is pslibrary's, regenerated with an added f projector that was set by agreement with VASP.", "Pr's filled 4f level can really lie above the anions' bands, and narrow the gap greatly.", "The gap in r²SCAN is typically 20 to 30% too narrow, by our tests."], "caution": "The crystal's structure or ground state is in some doubt; see the notes after the results.", "values": {"mean_charges_e": {"Pr": 2.09, "Se": -1.23, "F": -0.86}, "mean_basin_volumes_Å3": {"Pr": 18.1, "Se": 29.4, "F": 12.4}}, "structure": {"origin_choice": 2, "cell": {"a": 4.085, "c": 7.183}, "sites": [["Pr", "2c", 0.25, 0.25, 0.2173], ["Se", "2c", 0.25, 0.25, 0.6483], ["F", "2a", 0.75, 0.25, 0]], "relaxed_in": "r²SCAN", "starting_structure": "a calculated one, made by putting other elements into a structure from the Materials Project or the Crystallography Open Database and relaxing it with the learned potential PET-OMat"}, "ground_state": {"method": "r²SCAN", "program": "our DFT code", "energy_above_hull_meV_per_atom": 0, "magnetic_order_without_4f_moments": "none"}, "notes_on_the_results": {"notes": ["The remaining notes are on the crystal's structure and ground state.", "Only estimates put some other structures of this formula higher, so one may still be lower. They rest partly on a stored DFT result in VASP's r²SCAN+D4, shifted by a fit to the scale of our DFT code's r²SCAN, and partly on a structure that a learned potential relaxed, and DFT didn't."]}, "run_times": {"this_property": ["Our DFT code, r²SCAN single point with Bader charges (6 atoms, 300 k-points): 13 s on 4 vCPUs (Intel Xeon)."]}}